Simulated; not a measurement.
{"series": "the reactions of one O vacancy (at O95, a vacancy of O) in a stack of amorphous Al₂O₃ on amorphous In₃GaZn₂O₈, by the reagent", "what_changes": "the reagent", "about": "These values are gathered from the members' own records, and the series may have further members that aren't given here. A pair of members is compared in the methods that have both. The methods disagree on it if two put it in opposite orders, each by more than any stated margin, and it's otherwise too close to tell if one is within that margin. Signs are counted likewise. A percentage is null where the mean size is within the margin. Agreement between methods doesn't show that they're right.", "quantities": [{"quantity": "the barrier from the start, in eV", "methods_and_checks": ["Plane-wave PAW DFT, with waves that fade out about a cutoff of 510 eV and end at 561, the one k-point (¼, ¼, ¼) and 0.01 eV of Gaussian smearing. A learned potential proposed each route, and r²SCAN and HSE06 each relaxed its ends and its elastic band, unless a member's note says otherwise. The other hybrids are single points on HSE06's path, and the other functionals on r²SCAN's. Each member has its own lowest route, so the partner atoms can differ, as well as what the series changes. A route has a start and an end. Each is this route's own local minimum, with the reactants or the products side by side, and their lowest form can lie well under it. Against 10 measured activation energies of H₂'s reaction with dangling bonds and of the H's loss, with zero-point terms, HSE06 was 0.35 eV off on average (16% of their size). That missed our marks, but beat predicting no change between like cases. The others' mean misses were: HISS 0.36 eV (17%), r²SCAN 0.39 eV (18%). At the Si and Ge of a channel, its barriers counted from H₂ in the gas were on average 0.33 eV too low (21%), and its energies to free an H atom 0.48 eV too high (18%). Some of the measured barriers count from H₂ dissolved in the oxide, which could move that first error by 0.1 eV (6%) either way. Those are all in Si, SiGe, SiC or SiO₂, and no other material's, passivant's or step's energy was checked."], "members": [{"member": "H that leaves", "note": "The step is H in the O vacancy → the vacancy + H on a nearby anion, in a cell of charge +1. In r²SCAN the program warned that an end may lie above its minimum, which would make the barrier from it too low. The two paths differ in whether In38–O132 and Zn43–O104 change, so some of the functionals' spread may come from that.", "HSE06": 0.87, "HISS": 1.21, "r²SCAN": 0.69}, {"member": "a proton that strips its H", "note": "The step is H in the O vacancy + H on a nearby anion → the vacancy + H₂, in a cell of charge +2.", "HSE06": 1.46, "HISS": 1.5, "r²SCAN": 1.32}], "agreement": {"margin": 0.05, "all methods": {"on_each_member's_sign": {"agree": 2, "disagree": 0}, "on_each_pair's_order": {"agree": 1, "disagree": 0}}, "HISS against HSE06": {"on_each_member's_sign": {"agree": 2, "disagree": 0}, "on_each_pair's_order": {"agree": 1, "disagree": 0}, "mean_difference": 0.19, "mean_absolute_difference_as_percent_of_the_mean_size": 16.3, "mean_absolute_difference_in_changes_between_members_as_percent_of_their_mean_size": 50.8}, "r²SCAN against HSE06": {"on_each_member's_sign": {"agree": 2, "disagree": 0}, "on_each_pair's_order": {"agree": 1, "disagree": 0}, "mean_difference": -0.16, "mean_absolute_difference_as_percent_of_the_mean_size": 13.7, "mean_absolute_difference_in_changes_between_members_as_percent_of_their_mean_size": 6.8}}}, {"quantity": "the reverse barrier, in eV", "methods_and_checks": [{"for": ["H₂"], "about": "Plane-wave PAW DFT, with waves that fade out about a cutoff of 510 eV and end at 561, the one k-point (¼, ¼, ¼) and 0.01 eV of Gaussian smearing. A learned potential proposed each route, and r²SCAN and HSE06 each relaxed its ends and its elastic band, unless a member's note says otherwise. The other hybrids are single points on HSE06's path, and the other functionals on r²SCAN's. Each member has its own lowest route, so the partner atoms can differ, as well as what the series changes. A route has a start and an end. Each is this route's own local minimum, with the reactants or the products side by side, and their lowest form can lie well under it. A site alone was relaxed once from the clean stack's structure, with no search for lower forms. Against 10 measured activation energies of H₂'s reaction with dangling bonds and of the H's loss, with zero-point terms, HSE06 was 0.35 eV off on average (16% of their size). That missed our marks, but beat predicting no change between like cases. The others' mean misses were: HISS 0.36 eV (17%), r²SCAN 0.39 eV (18%). At the Si and Ge of a channel, its barriers counted from H₂ in the gas were on average 0.33 eV too low (21%), and its energies to free an H atom 0.48 eV too high (18%). Some of the measured barriers count from H₂ dissolved in the oxide, which could move that first error by 0.1 eV (6%) either way. Those are all in Si, SiGe, SiC or SiO₂, and no other material's, passivant's or step's energy was checked."}, {"for": ["a proton that strips its H"], "about": "Plane-wave PAW DFT, with waves that fade out about a cutoff of 510 eV and end at 561, the one k-point (¼, ¼, ¼) and 0.01 eV of Gaussian smearing. A learned potential proposed each route, and r²SCAN and HSE06 each relaxed its ends and its elastic band, unless a member's note says otherwise. The other hybrids are single points on HSE06's path, and the other functionals on r²SCAN's. Each member has its own lowest route, so the partner atoms can differ, as well as what the series changes. A route has a start and an end. Each is this route's own local minimum, with the reactants or the products side by side, and their lowest form can lie well under it. Against 10 measured activation energies of H₂'s reaction with dangling bonds and of the H's loss, with zero-point terms, HSE06 was 0.35 eV off on average (16% of their size). That missed our marks, but beat predicting no change between like cases. The others' mean misses were: HISS 0.36 eV (17%), r²SCAN 0.39 eV (18%). At the Si and Ge of a channel, its barriers counted from H₂ in the gas were on average 0.33 eV too low (21%), and its energies to free an H atom 0.48 eV too high (18%). Some of the measured barriers count from H₂ dissolved in the oxide, which could move that first error by 0.1 eV (6%) either way. Those are all in Si, SiGe, SiC or SiO₂, and no other material's, passivant's or step's energy was checked."}], "members": [{"member": "H₂", "note": "The step is the O vacancy + H₂ → 2 H on its cations. In HSE06 and r²SCAN the start's H₂ is stretched, so it is bound to the site and not free. In HSE06 and r²SCAN the program warned that an end may lie above its minimum, which would make the barrier from it too low. In HSE06 an atom over 5 Å away moves by over 0.4 Å between the ends, so the energies may include a change in the stack itself. In HSE06 the path passes a well of at least 1.00 eV, so it is more than one step, and only one of its tops was climbed. In HSE06 the path dips at least 1.00 eV under its start on that side of the top, so the barrier from that dip is higher. In r²SCAN the path passes a well of at least 0.96 eV, so it is more than one step, and only one of its tops was climbed. In r²SCAN the path dips at least 0.96 eV under its start on that side of the top, so the barrier from that dip is higher. The two paths differ in whether Ga18–O129, In31–O218, In38–In39, In38–O138, Zn43–O129, Zn48–O67, Zn53–O102, Ga18–O85, In21–O67, In29–O245, In30–O140, In33–O127, In38–O132, In39–O102, Zn41–O81, Zn53–O129 and Zn57–H272 change, so some of the functionals' spread may come from that. HSE06's start relaxed to another structure than r²SCAN's, with an atom over 0.7 Å away, so their reaction energies and the barriers from there can't be compared.", "HSE06": 1.17, "HISS": 1.4, "r²SCAN": 1.05, "r²SCAN+rVV10": 1.02, "RPBE": 0.79}, {"member": "a proton that strips its H", "note": "The step is H in the O vacancy + H on a nearby anion → the vacancy + H₂, in a cell of charge +2.", "HSE06": 0.16, "HISS": 0.17, "r²SCAN": 0.17}], "agreement": {"margin": 0.05, "all methods": {"on_each_member's_sign": {"agree": 2, "disagree": 0}, "on_each_pair's_order": {"agree": 1, "disagree": 0}}, "HISS against HSE06": {"on_each_member's_sign": {"agree": 2, "disagree": 0}, "on_each_pair's_order": {"agree": 1, "disagree": 0}, "mean_difference": 0.12, "mean_absolute_difference_as_percent_of_the_mean_size": 18.0, "mean_absolute_difference_in_changes_between_members_as_percent_of_their_mean_size": 21.8}, "r²SCAN against HSE06": {"on_each_member's_sign": {"agree": 2, "disagree": 0}, "on_each_pair's_order": {"agree": 1, "disagree": 0}, "mean_difference": -0.055, "mean_absolute_difference_as_percent_of_the_mean_size": 9.8, "mean_absolute_difference_in_changes_between_members_as_percent_of_their_mean_size": 12.9}}}]}